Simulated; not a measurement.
{"formula": "Ba3Zn4Ga2", "space_group": "C2/m", "property": "optical response and colour of a metal", "method": {"name": "r²SCAN", "program": "dft", "known_error": "In our tests on 21 metals, its reflectance near 633 nm missed the measured one by 4 percentage points in the median, but by 19 to 28 in copper, TiN and AuAl₂, and in an earlier test by 38 in VN."}, "notes": ["The spectrum is that of independent particles, without local fields or spin–orbit coupling. The free electrons' damping isn't calculated, but taken as 0.1 eV. The transitions between bands are smeared by 0.1 eV, and their lifetimes, which would smooth peaks and dips, are left out.", "A reflectance is a flat surface's at normal incidence, and the colour is that of its mirror reflection in daylight. They and ε are means over polarisations. The film is free-standing and has that mean ε, and the sunlight is AM1.5G. The sphere is far smaller than the wavelength, and a value for a range is a mean over photon energy. The dip is the lowest clear local minimum from 390 to 750 nm, and its place is only rough.", "The lowest plasmon is taken as the first energy at which ε₁ rises through zero with an ε₂ under 2, or under 5 if that zero is sharp. The strongest peak of energy loss can lie far higher. Over 8 eV ε₁ often grazes zero, so the plasmon can be many eV wide, and another zero could have counted. Its energy hasn't been tested against measurement."], "structure": {"cell": {"a": 12.586, "b": 4.448, "c": 9.24, "beta": 94.78}, "sites": [["Ba", "2a", 0, 0, 0], ["Ba", "4i", 0.3356, 0, 0.3367], ["Zn", "4i", 0.0571, 0, 0.3854], ["Zn", "4i", 0.2792, 0, 0.939], ["Ga", "4i", 0.3892, 0, 0.7199]], "relaxed_in": "r²SCAN", "starting_structure": "a calculated one from the Alexandria database"}, "values": {"unscreened_plasma_energy_of_free_electrons_eV": 3.11, "least_unscreened_plasma_energy_over_polarisations_eV": 1.79, "polarisation_of_plasmon_and_onset": "in the direction in which the crystal conducts best", "lowest_plasmon_eV": 9.55, "interband_onset_eV": null, "reflectance_percent": {"450 nm": 36, "550 nm": 51, "633 nm": 61, "650 nm": 62}, "permittivity_at_633_nm": {"ε1": -7.4, "ε2": 8.1}, "dip_in_reflectance": {"wavelength_nm": 460, "reflectance_percent": 35}, "interband_ε2": {"0.5 eV": 76, "0.75 eV": 38, "1 eV": 30, "1.25 eV": 25, "1.5 eV": 17, "2 eV": 7.5, "3 eV": 7.2, "5 eV": 5.9}, "plasmonic_quality_−ε1/ε2_at_633_nm": 0.91, "colour_CIELAB": {"L*": 76, "a*": 6, "b*": 16, "C*": 18}, "sunlight_absorbed_by_an_opaque_piece_percent": 41, "daylight_through_a_10_nm_film_percent": 53, "width_of_hyperbolic_range_eV": 0.0, "absorption_of_a_small_sphere_in_water_um2_per_um3": {"400 to 700 nm": 28, "700 to 1350 nm": 6.5}, "mean_interband_ε2_from_800_to_2500_nm": 33}, "ground_state": {"method": "r²SCAN", "program": "dft", "energy_above_hull_meV_per_atom": 53, "magnetic_order": "none"}, "notes_on_the_results": {"notes": ["The free electrons' plasma energy is 3.11 eV (3.7 along b, 3.5 at 35° from c and 1.8 at 40° from a). The plasmon is given for light polarised in the direction in which the crystal conducts best. With the transitions between bands, the lowest plasmon lies at 9.55 eV, where that polarisation's ε₁ rises through zero and ε₂, with the free electrons' part, is 0.55.", "Up to 8 eV, the mean ε₂ of the transitions between bands has a local peak of 7.2 at 3.0 eV. For light polarised in the direction in which the crystal conducts best, the ε₂ of the transitions between bands is already over 1 at 0.3 eV, the lowest energy that is looked at, so no onset is given. A clear window, in which it stays under 1 just above the plasmon, is looked for only where the plasmon lies under 5 eV.", "At 633 nm, by axis, ε is −11 + 7.7i along b, −10 + 9.1i at 34° from c and −0.53 + 7.4i at 38° from a. Depending on the polarisation, the reflectance runs from 39 to 74%, a contrast of 35 points.", "Between 0.5 and 5 eV, a small sphere of it in water absorbs with its most prominent peak at 2.36 eV, where its cross-section for each volume is 38 μm² per μm³ and ε is −4.3 + 5.2i for the polarisation that absorbs most. By 5 eV that cross-section has risen further, to 93. The sphere's plasmon needs ε₁ near −3.5 and a small ε₂.", "From 2.10 eV to 5.06 eV, ε₁ is negative for one polarisation and positive for another, and that is the widest of several such stretches. But to count as hyperbolic it has to be larger in size than ε₂ in both, and no such range is 0.05 eV wide. Within that stretch it comes nearest at 3.93 eV, where ε is −2.7 + 5.7i along b and 4.3 + 8.7i at 38° from a."]}, "run_times": {"this_property": ["r²SCAN single point with independent-particle optics (9 atoms, 240 k-points, 140 bands, k·p interpolation between the k-points): 3.5 min on 4 vCPUs (AMD EPYC)."]}}